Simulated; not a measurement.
{"formula": "BaWN3", "space_group": "P1", "property": "Bader charges", "method": {"name": "r²SCAN, with Bader's analysis of the density", "program": "our DFT code", "known_error": "In our tests on over 100 crystals, our DFT code's and VASP's mean charges of an element differed by 0.01 e in the median, and by about 0.3 e at most, in perchlorates, where our DFT code's match a calculation with all the electrons."}, "notes": ["Sites are numbered by element in the order of the structure's list, and are given only where an element's atoms differ by 0.05 e or more.", "A Bader charge is not an oxidation state: in a salt it's usually smaller, and in an alloy it also counts how the atoms share the space.", "Our own script averages the atoms' charges, and gives any maximum of the density on a bond between two like atoms of a non-metal or metalloid to those atoms.", "The values leave out spin–orbit coupling.", "The remaining notes are on the crystal's structure and ground state.", "The gap in r²SCAN is typically 20 to 30% too narrow, by our tests.", "With spin–orbit coupling a gap in r²SCAN is usually too narrow, so it needn't be nearer the real one than the gap without."], "caution": "The crystal's structure or ground state is in some doubt; see the notes after the results.", "structure": {"cell": {"a": 5.654, "b": 6.469, "c": 6.652, "alpha": 61.06, "beta": 67.77, "gamma": 68.44}, "sites": [["Ba", "1a", 0, 0, 0], ["Ba", "1a", 0.3891, 0.6183, 0.5588], ["W", "1a", 0.3105, 0.2619, 0.2344], ["W", "1a", 0.7438, 0.0398, 0.5669], ["N", "1a", 0.0732, 0.098, 0.5161], ["N", "1a", 0.1754, 0.5461, 0.0348], ["N", "1a", 0.4619, 0.0434, 0.0788], ["N", "1a", 0.5478, 0.0792, 0.8487], ["N", "1a", 0.5794, 0.2886, 0.3204], ["N", "1a", 0.8224, 0.7574, 0.5423]], "relaxed_in": "r²SCAN", "starting_structure": "a calculated one from the Alexandria database"}, "values": {"mean_charges_e": {"Ba": 1.54, "W": 2.35, "N": -1.3}, "charges_of_unlike_sites_e": {"N1": -1.55, "N2": -1.38, "N3": -0.94, "N4": -0.99, "N5": -1.5, "N6": -1.42}, "mean_basin_volumes_Å3": {"Ba": 27.1, "W": 13.2, "N": 18.5}}, "ground_state": {"method": "r²SCAN", "program": "our DFT code", "energy_above_hull_meV_per_atom": 85, "magnetic_order": "none"}, "notes_on_the_results": {"notes": ["The remaining notes are on the crystal's structure and ground state.", "Another structure of this formula, one from the Materials Project in space group P2_1/c, lies 48 meV per atom below the crystal."]}, "run_times": {"this_property": ["Our DFT code, r²SCAN single point with Bader charges (10 atoms, 216 k-points): 12 s on 16 vCPUs (Intel Xeon)."]}}